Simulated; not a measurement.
{"formula": "Na3Cd2PaS6", "space_group": "C2/m", "property": "orbital make-up of the electronic states", "method": {"name": "r²SCAN, with Löwdin's projections of the states", "program": "our DFT code", "known_error": "In our tests on 61 crystals, our DFT code and VASP agreed within 0.05 eV on a centre and 1 point on a share nine times in ten, but another choice of orbitals often changes a share by 10 to 60% of itself, and typically moves a centre by 0.1 eV, or by 0.3 for an early metal's d and 0.7 for a metal's p."}, "notes": ["Our DFT code projects the states on free atoms' orbitals, made orthogonal by Löwdin's method, and our own script averages over energy, so counts and shares are approximate.", "A shell's centre is the mean energy of the middle 80% of its filled states, over all its element's atoms, and its marks are the means around their 10% and 90% points. Its count includes its share of the bonds, so a formally empty shell has one too.", "In our tests against measurement (in arXiv:1505.05245 and arXiv:2007.11150), r²SCAN put the d states of Zn and Cd 1.6 to 3.2 eV too high.", "In reality the 5f states of Pa are much changed by spin–orbit coupling and by correlation, which are left out, so their figures are only a rough guide.", "The shares of the highest filled and the lowest empty state are means over any states that are degenerate with them. Those within 0.3 eV can differ, since a flatter band nearby can outweigh that state.", "The rest of the states lies in shells that aren't named, such as most elements' outer s, or in no orbital, as between the atoms. Most metals' empty p shells aren't projected on, so their neighbours' counts and shares take in part of that weight.", "The d shell of Pa is wide enough to take in part of the neighbours' states, so its weight in the filled states can be too high.", "The remaining notes are on the crystal's structure and ground state.", "Few compounds of Pa have been made, so a missing competing phase is likelier than usual.", "The gap in r²SCAN is typically 20 to 30% too narrow, by our tests.", "With spin–orbit coupling a gap in r²SCAN is usually too narrow, so it needn't be nearer the real one than the gap without."], "values": {"filled_shells": {"Cd 4d": {"electrons_per_atom": 10.0, "centre_eV": -7.5, "lower_mark_eV": -7.6, "upper_mark_eV": -7.3}, "Pa 6d": {"electrons_per_atom": 2.7, "centre_eV": null, "lower_mark_eV": null, "upper_mark_eV": -1.6}, "Pa 5f": {"electrons_per_atom": 1.7, "centre_eV": -1.14, "lower_mark_eV": -3.4, "upper_mark_eV": -0.6}, "S 3p": {"electrons_per_atom": 4.9, "centre_eV": -1.66, "lower_mark_eV": -3.4, "upper_mark_eV": -0.4}}, "shares_within_0.3_eV_of_the_valence_band_top_percent": {"S 3p": 93, "Cd 4d": 3, "Pa 5f": 1, "Pa 6d": 1, "the rest": 2}, "shares_within_0.3_eV_of_the_conduction_band_bottom_percent": {"Pa 5f": 95, "S 3p": 2, "the rest": 2}, "shares_of_the_highest_filled_state_percent": {"S 3p": 95, "Cd 4d": 3, "Pa 5f": 1, "the rest": 1}, "shares_of_the_lowest_empty_state_percent": {"Pa 5f": 99, "the rest": 1}}, "structure": {"cell": {"a": 6.725, "b": 11.648, "c": 7.049, "beta": 108.53}, "sites": [["Na", "2a", 0, 0, 0], ["Na", "4g", 0, 0.3294, 0], ["Cd", "4h", 0, 0.1662, 0.5], ["Pa", "2d", 0, 0.5, 0.5], ["S", "4i", 0.252, 0, 0.729], ["S", "8j", 0.2387, 0.3375, 0.7295]], "relaxed_in": "r²SCAN", "starting_structure": "a calculated one from the Alexandria database"}, "ground_state": {"method": "r²SCAN", "program": "our DFT code", "energy_above_hull_meV_per_atom": 17, "magnetic_order": "none"}, "notes_on_the_results": {"notes": ["Part of Pa 6d lies far down, among the s bands, which pull its lower mark down to −11.8 eV, and can pull its centre too, which comes out at −4.46 eV, so neither is given as a value.", "Energies are from the valence-band top, and states are counted down to −12 eV, or −17 for Cd 4d, Pa 6d and S 3p. A shell may have gaps between its marks, so its centre is a mean and needn't be a level. Weight in a distant band can pull a mark far out, and the centre too."]}, "run_times": {"this_property": ["Our DFT code, r²SCAN single point with density of states (12 atoms, 100 k-points, 900-point k-mesh for the density of states): 16 s on 16 vCPUs (AMD EPYC)."]}}